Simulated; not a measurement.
{"formula": "CsBi4Te6", "space_group": "C2/m", "property": "relaxed structure and ground state", "method": {"name": "BLYP", "program": "dft", "in_general": "The crystal is relaxed with density functional theory in a plane-wave PAW code, using BLYP, a GGA functional, with spin. DFT starts from a learned potential's guess (PET-MAD or PET-OMat) where that lies near the starting structure, and from the starting structure too where the guess goes far. A few collinear magnetic orders are tried wherever a moment survives, and the relaxation keeps the starting symmetry unless such an order lowers it. All this is at 0 K, for perfectly ordered crystals, without zero-point energy, spin–orbit coupling, a Hubbard U or long-range dispersion forces.", "caveats": ["Spin–orbit coupling, which is left out, may narrow or close this gap. In our tests on 266 insulators with bismuth, pooled over methods from PBE and r²SCAN to hybrids and G₀W₀, it took 0.45 eV off the gap in the median, and up to 1.7."]}, "values": {"volume_Å3_per_atom": 43.41, "density_g_per_cm3": 6.03, "formation_energy_eV_per_atom": -0.373, "band_gap_eV": 0.51, "least_direct_gap_eV": 0.51, "magnetic_order": "none"}, "structure": {"cell": {"a": 54.688, "b": 4.585, "c": 15.365, "beta": 97.5}, "sites": [["Cs", "4i", 0.0658, 0, 0.0631], ["Cs", "4i", 0.3113, 0, 0.982], ["Bi", "4i", 0.0165, 0, 0.3178], ["Bi", "4i", 0.0426, 0, 0.6594], ["Bi", "4i", 0.1399, 0, 0.2807], ["Bi", "4i", 0.1651, 0, 0.6071], ["Bi", "4i", 0.2659, 0, 0.2442], ["Bi", "4i", 0.2855, 0, 0.5789], ["Bi", "4i", 0.3873, 0, 0.2002], ["Bi", "4i", 0.4074, 0, 0.5267], ["Te", "4i", 0.0871, 0, 0.3291], ["Te", "4i", 0.1086, 0, 0.6241], ["Te", "4i", 0.124, 0, 0.9312], ["Te", "4i", 0.2068, 0, 0.2782], ["Te", "4i", 0.2252, 0, 0.5796], ["Te", "4i", 0.2396, 0, 0.8896], ["Te", "4i", 0.3245, 0, 0.2532], ["Te", "4i", 0.3424, 0, 0.5517], ["Te", "4i", 0.3707, 0, 0.8521], ["Te", "4i", 0.4433, 0, 0.1985], ["Te", "4i", 0.462, 0, 0.5003], ["Te", "4i", 0.4855, 0, 0.8141]], "relaxed_in": "BLYP", "starting_structure": "a measured one from the Crystallography Open Database", "before_relaxation": {"space_group": "C2/m", "cell": {"a": 51.68, "b": 4.385, "c": 14.458, "beta": 101.48}, "sites": [["Cs", "4i", 0.0544, 0, 0.0091], ["Cs", "4i", 0.313, 0, 0.984], ["Bi", "4i", 0.015, 0, 0.2875], ["Bi", "4i", 0.0395, 0, 0.636], ["Bi", "4i", 0.1362, 0, 0.2502], ["Bi", "4i", 0.1627, 0, 0.5917], ["Bi", "4i", 0.2647, 0, 0.2411], ["Bi", "4i", 0.2876, 0, 0.5888], ["Bi", "4i", 0.3856, 0, 0.2222], ["Bi", "4i", 0.4115, 0, 0.5632], ["Te", "4i", 0.0799, 0, 0.2845], ["Te", "4i", 0.1043, 0, 0.6001], ["Te", "4i", 0.1235, 0, 0.921], ["Te", "4i", 0.202, 0, 0.2563], ["Te", "4i", 0.2249, 0, 0.5766], ["Te", "4i", 0.2396, 0, 0.9015], ["Te", "4i", 0.3245, 0, 0.2572], ["Te", "4i", 0.3467, 0, 0.5726], ["Te", "4i", 0.3772, 0, 0.891], ["Te", "4i", 0.4426, 0, 0.2194], ["Te", "4i", 0.4678, 0, 0.5388], ["Te", "4i", 0.4924, 0, 0.8594]]}}, "measured": ["The calculation began from the structure of COD 7039715 (Lin et al., Dalton Transactions, 2016, doi:10.1039/c6dt02109c)."], "notes_on_the_results": {"notes": ["Relaxed CsBi₄Te₆: space group C2/m, 44 atoms in the primitive cell, 43.41 Å³ per atom, 6.03 g/cm³", "Neighbours: Cs1 has 8 Te at 3.99 to 4.60 Å and 2 Cs at 4.59 Å. Cs2 has 9 Te at 3.99 to 4.60 Å and 2 Cs at 4.59 Å. Bi1 has 4 Te (2 at 3.05 and 2 at 3.69 Å) and 1 Bi at 3.30 Å [BiTe₄, all to one side, with angles of 77, 91, 97 and 162°; 1 more Te at 3.84 Å]. Bi2 has 5 Te (2 at 3.19, 2 at 3.34 and 1 at 3.72 Å) and 1 Bi at 3.30 Å. Bi3 and Bi7 have 6 Te (3 at 3.06 to 3.07 and 3 at 3.49 to 3.67 Å). Bi4 and Bi6 have 6 Te at 3.13 to 3.37 Å [BiTe₆ octahedron, angles 86 to 94°]. Bi5 and Bi8 have 6 Te at 3.07 to 3.62 Å [BiTe₆ octahedron, uneven bonds, angles 81 to 97°]. Te1 has 3 Bi (1 at 3.07 and 2 at 3.18 Å) and 1 Cs at 4.10 Å. Te2, Te5 and Te8 have 6 Bi at 3.13 to 3.72 Å. Te3, Te6 and Te9 have 2 Bi at 3.06 to 3.07 Å (96 to 97° apart) and 3 Cs at 3.99 to 4.28 Å. Te4 has 4 Bi (2 at 3.16, 1 at 3.34 and 1 at 3.67 Å) and 2 Cs at 4.60 Å. Te7 has 4 Bi (2 at 3.14, 1 at 3.19 and 1 at 3.63 Å) and 1 Cs at 4.13 Å. Te10 has 3 Bi (1 at 3.07 and 2 at 3.19 Å) and 2 Cs at 4.60 Å. Te11 has 5 Bi (1 at 3.07, 2 at 3.34 and 2 at 3.69 Å). Te12 has 2 Bi at 3.05 Å (97° apart) and 2 Cs at 4.25 Å.", "DFT ends in this structure both from the starting structure and from a learned potential's guess.", "Formation energy: −0.373 eV per atom, from bcc Cs (space group Im-3m), rhombohedral Bi (space group R-3m) and trigonal Te (space group P3_121).", "Magnetism: no moments survive from a start with parallel spins.", "Band gap (BLYP): 0.51 eV, direct, at a point near k = (0.42, 0, 0.02). Spin–orbit coupling, which is left out, may narrow or close this gap. In our tests on 266 insulators with bismuth, pooled over methods from PBE and r²SCAN to hybrids and G₀W₀, it took 0.45 eV off the gap in the median, and up to 1.7. Here k is in the reciprocal axes of the conventional cell."]}, "run_times": {"this_calculation": ["The learned potential PET-MAD, first guess at the structure, which DFT may not use (44 atoms): 12 s on 4 vCPUs (AMD EPYC).", "BLYP single point, 2 runs (44 atoms, spin-polarised): 29 s (10 k-points) and 56 s (20 k-points) on 16 vCPUs (AMD EPYC).", "BLYP relaxation, 5 runs (44 atoms): from 50 s (10 k-points, 6 steps) to 7.9 min (40 k-points, 14 steps) on 16 vCPUs, summing to 14 min.", "BLYP single point with band energies, 3 runs (44 atoms, 40 k-points): from 47 s (bands at 11 k-points) to 2.1 min (bands at 51 k-points) on 16 vCPUs (AMD EPYC), summing to 4.5 min.", "Together these used 5.3 vCPU-hours."]}}